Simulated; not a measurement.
{"formula": "Hf4RuZn3", "space_group": "P4/mmm", "property": "Bader charges", "method": {"name": "r²SCAN, with Bader's analysis of the density", "program": "our DFT code", "known_error": "In our tests on over 100 crystals, our DFT code's and VASP's mean charges of an element differed by 0.01 e in the median, and by about 0.3 e at most, in perchlorates, where our DFT code's match a calculation with all the electrons."}, "notes": ["Sites are numbered by element in the order of the structure's list, and are given only where an element's atoms differ by 0.05 e or more.", "A Bader charge is not an oxidation state: in a salt it's usually smaller, and in an alloy it also counts how the atoms share the space.", "Our own script averages the atoms' charges, and gives any maximum of the density on a bond between two like atoms of a non-metal or metalloid to those atoms.", "Electrons between the atoms, as in an electride, count as an atom's unless the density has a maximum there.", "The values leave out spin–orbit coupling."], "structure": {"cell": {"a": 3.257, "c": 13.151}, "sites": [["Hf", "2g", 0, 0, 0.1217], ["Hf", "2g", 0, 0, 0.3744], ["Ru", "1c", 0.5, 0.5, 0], ["Zn", "1d", 0.5, 0.5, 0.5], ["Zn", "2h", 0.5, 0.5, 0.2496]], "relaxed_in": "r²SCAN", "starting_structure": "a calculated one from the Alexandria database"}, "values": {"mean_charges_e": {"Hf": 1.24, "Ru": -1.75, "Zn": -1.07}, "charges_of_unlike_sites_e": {"Hf1": 1.39, "Hf2": 1.09}, "mean_basin_volumes_Å3": {"Hf": 15.5, "Ru": 22.1, "Zn": 18.5}}, "ground_state": {"method": "r²SCAN", "program": "our DFT code", "energy_above_hull_meV_per_atom": 22, "magnetic_order": "none"}, "run_times": {"this_property": ["Our DFT code, r²SCAN single point with Bader charges (8 atoms, 676 k-points): 29 s on 4 vCPUs (AMD EPYC)."]}}